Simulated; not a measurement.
{"formula": "Y3O2F5", "space_group": "Pnma", "property": "relaxed structure and formation energy", "method": {"name": "r²SCAN", "program": "dft", "known_error": "On oxides and halides in our tests, it missed measured formation enthalpies by 0.07 eV per atom and volumes by 1% on average. Its competing phases and elements may have used one too. Put on one zero, their energies agreed within 0.13 meV per atom in nine of ten, but about one magnetic run in fifty ended in another state."}, "notes": ["A learned potential took the relaxation's first steps, and DFT finished it. No distortion of lower symmetry was looked for, except any that an order of spins or orbitals brings, so the crystal may be unstable against one.", "The hull is built from a list of measured and predicted phases of these elements, in the same method. Most of those were relaxed by a learned potential and then loosely by DFT, which in a few left the potential's cell as it was.", "In our tests the cohesive energies of 22 transition metals missed by 0.4 eV per atom on average, and a compound carries its elements' errors in proportion.", "A label such as Y1 counts that element's sites, in the structure's order.", "The formation energy is relative to hcp Y (ferromagnetic in r²SCAN, unlike the real metal; the moments lower that metal by about 40 meV per Y atom), O₂ molecules and F₂ molecules.", "Our list of phases has no other structure of this formula, so none was compared.", "The gap of a halide in r²SCAN is typically 25 to 35% too narrow, by our tests."], "structure": {"cell": {"a": 5.633, "b": 17.103, "c": 5.382}, "sites": [["Y", "4c", 0.2382, 0.25, 0.041], ["Y", "8d", 0.1759, 0.0973, 0.4626], ["O", "8d", 0.0365, 0.6682, 0.7962], ["F", "4c", 0.1156, 0.25, 0.6363], ["F", "8d", 0.112, 0.5132, 0.7168], ["F", "8d", 0.1638, 0.6264, 0.3278]], "relaxed_in": "r²SCAN", "before_relaxation": {"source": "a guess, made by putting other elements into another crystal's structure, and relaxing or resizing it with learned potentials", "space_group": "Pnma", "cell": {"a": 5.637, "b": 17.166, "c": 5.379}, "sites": [["Y", "4c", 0.234, 0.25, 0.0412], ["Y", "8d", 0.1729, 0.0974, 0.4626], ["O", "8d", 0.0403, 0.6684, 0.7968], ["F", "4c", 0.1124, 0.25, 0.6345], ["F", "8d", 0.1144, 0.5137, 0.7156], ["F", "8d", 0.1676, 0.6267, 0.3283]]}}, "values": {"formation_energy_eV_per_atom": -4.333, "energy_above_hull_meV_per_atom": 0, "cohesive_energy_eV_per_atom": 6.58, "band_gap_eV": 6.49, "gap_is_direct": true, "least_direct_gap_eV": 6.49, "density_g_per_cm3": 5.04, "volume_Å3_per_atom": 12.96, "magnetic_order": "none", "dimensions_of_bonding": 3, "is_polar": false, "nearest_neighbours_Å": {"Y–O": 2.2, "Y–F": 2.22}, "neighbours": {"Y1": "4 O (2 at 2.26 and 2 at 2.34 Å) and 4 F (1 at 2.29, 1 at 2.33 and 2 at 2.47 Å) [1 more F at 3.28 Å]", "Y2": "2 O at 2.20 and 2.21 Å and 6 F (5 at 2.22 to 2.37 and 1 at 2.80 Å)", "O": "4 Y at 2.20 to 2.34 Å", "F1": "4 Y (1 at 2.29, 1 at 2.33 and 2 at 2.80 Å, the nearest two 132° apart)", "F2": "3 Y (1 at 2.29, 1 at 2.36 and 1 at 2.37 Å)", "F3": "3 Y (1 at 2.22, 1 at 2.28 and 1 at 2.47 Å)"}, "shortest_distances_of_other_pairs_Å": {"Y–Y": 3.48}, "lowest_mixture_of_other_formulas": [{"formula": "YOF", "space_group": "R-3m", "share_of_atoms": 0.6, "formation_energy_eV_per_atom": -4.209, "structure_is_from": "the Materials Project"}, {"formula": "YF3", "space_group": "Pnma", "share_of_atoms": 0.4, "formation_energy_eV_per_atom": -4.486, "structure_is_from": "the Materials Project"}], "energy_above_that_mixture_meV_per_atom": -13}, "notes_on_the_results": {"notes": ["Through its 4 O and 4 F, Y1 shares faces with 2 Y, edges with 6 Y, and corners with 4 Y. Through its 2 O and 6 F, Y2 shares a face with 1 Y, edges with 5 Y, and corners with 6 Y.", "The relaxed crystal is itself among the listed phases, one built by analogy with a form of Er₃O₂F₅.", "No moments survive from a start with parallel spins.", "The band gap is direct, at Γ."]}, "run_times": {"relaxation_and_ground_state": ["The learned potential PET-MAD, first guess at the structure, which DFT may not use (40 atoms): 14 s on 4 vCPUs (AMD EPYC).", "r²SCAN single point, 2 runs (40 atoms): 12 s (18 k-points, spin-polarised) and 18 s (100 k-points) on 16 vCPUs (AMD EPYC).", "r²SCAN relaxation (40 atoms, 18 k-points, 5 steps): 12 s on 16 vCPUs (AMD EPYC).", "r²SCAN single point with band energies, 2 runs (40 atoms, 18 k-points): 11 s (bands at 15 k-points) and 16 s (bands at 30 k-points) on 16 vCPUs (AMD EPYC).", "Together these used 19 vCPU-minutes."]}}